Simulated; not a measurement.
{"formula": "CaNi2", "space_group": "Fd-3m", "property": "Raman spectrum", "method": {"name": "harmonic modes at Γ, from force constants by displacements in r²SCAN", "program": "The DFT code, with our own scripts for the modes and their symmetries", "known_error": "In our tests on 8 metals, half of 23 measured Raman lines were met within 2.1%, but three were 13 to 15% off."}, "notes": ["The lines' areas aren't calculated.", "Scattering by magnons is left out.", "The k-points can move a metal's low modes far: in our tests a denser mesh raised one by half in one metal, and made a large imaginary one real in another."], "caution": "Some of these results are doubtful; see the notes after them.", "values": {"lines_allowed_by_symmetry": 1, "strongest_line_cm-1": 236, "strongest_line_percent_of_area": null, "strongest_line_efficiency_1e-9_per_cm_per_sr": null, "total_efficiency_1e-9_per_cm_per_sr": null, "lines": [{"frequency_cm-1": 236, "symmetry": "T2g", "kinetic_energy_and_motion": "Ca 100%"}], "optical_modes_by_where_symmetry_allows_them": {"Raman": "T2g", "infrared": "2T1u", "neither Raman nor infrared": "A2u + Eu + T2u"}}, "structure": {"origin_choice": 2, "cell": {"a": 7.12}, "sites": [["Ca", "8a", 0.125, 0.125, 0.125], ["Ni", "16d", 0.5, 0.5, 0.5]], "relaxed_in": "r²SCAN", "starting_structure": "a calculated one from the Materials Project"}, "ground_state": {"method": "r²SCAN", "program": "dft", "energy_above_hull_meV_per_atom": 0, "magnetic_order": "ferromagnetic", "kind_of_order_is_decided_in_this_method": false}, "notes_on_the_results": {"notes": ["In r²SCAN the crystal has no gap, so any laser would be in resonance.", "A separate calculation of its harmonic spectrum, by frozen waves, found no imaginary mode at its own wavevectors.", "The remaining notes are on the crystal's structure and ground state.", "The magnetic order is undecided, since the lowest states are too close to rank with confidence. DFT often gives a metal weak moments that the real one lacks, so this one's may not be real."]}, "run_times": {"this_property": ["r²SCAN finite-difference Γ-point phonons with their ground state (6 atoms, 1,024 k-points, spin-polarised): 47 s on 16 vCPUs (AMD EPYC)."]}}